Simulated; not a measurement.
{"formula": "Mn2Co", "space_group": "Pnma", "property": "magnetic moments under pressure", "method": {"name": "r²SCAN, from cells of slightly less and more volume with the shape and atoms relaxed, at 0 K", "program": "dft", "known_error": "In our tests of r²SCAN on three strongly magnetic metals, the net moment's fall with pressure was within 12% of the measured one in two of them, but three times too small in YFe₂, and in 29 crystals whose d ln m/d ln V was 1 or more, another meta-GGA found no magnetic order in half, and typically differed by a factor of two in the rest."}, "notes": ["r²SCAN can give V, Cr or Mn moments that are too large, or that the real metal lacks, and may then make it far too soft. In one test, on ten metals in which a third or more of the atoms were of those elements and had at least 1 μB, three bulk moduli were 24 to 43% below the measured ones, and the rest within 18%.", "The remaining notes are on the crystal's structure and ground state.", "r²SCAN puts the magnetic metals Cr, Fe and Co too low in energy beside many of their compounds, so one that has been made can seem unstable, most of all where that element is among its competing phases.", "r²SCAN can give a metal moments that are too large, or that the real one lacks, and can choose the wrong order.", "r²SCAN's large moments on Mn made several metals' volumes over 5% too large in our tests."], "caution": "The crystal's structure or ground state is in some doubt; see the notes after the results.", "values": {"log_moment_slope_with_log_volume": 0.75, "hydrostatic_bulk_modulus_GPa": 110}, "structure": {"cell": {"a": 5.076, "b": 4.133, "c": 7.263}, "sites": [["Mn", "4c", 0.014, 0.25, 0.2478], ["Mn", "4c", 0.1848, 0.25, 0.5808], ["Co", "4c", 0.172, 0.25, 0.9205]], "relaxed_in": "r²SCAN", "starting_structure": "a calculated one from the Alexandria database"}, "ground_state": {"method": "r²SCAN", "program": "dft", "energy_above_hull_meV_per_atom": 152, "magnetic_order": "antiferromagnetic"}, "notes_on_the_results": {"notes": ["With 2% less and more volume (steps of 0.02 in ln V), and the shape and atoms relaxed, in the same magnetic order, the pressure changes by +2.30 and −2.09 GPa, which is a bulk modulus of 110 GPa. Each 1% of volume changes a by 0.34%, b by 0.36% and c by 0.30%.", "The integral of the spin density's size, which is 2.99 μB per atom, changes by −1.53% when squeezed and by +1.48% when stretched, so d ln m/d ln V is 0.75.", "The remaining notes are on the crystal's structure and ground state.", "The crystal's relaxation moved far from the starting structure.", "The crystal lies 152 meV per atom above another structure of this formula, one from our own calculations in space group I4/mmm."]}, "run_times": {"this_property": ["r²SCAN relaxation in a fixed cell, 8 runs (12 atoms, 560 k-points, spin-polarised): from 30 s (1 step) to 96 s (4 steps) on 16 vCPUs (Intel Xeon), summing to 8.8 min."]}}